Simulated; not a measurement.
{"formula": "C4H14CdCl4N2", "space_group": "P2_1/c", "property": "Seebeck coefficient against doping and temperature", "of": {"carriers": "holes"}, "method": {"name": "Boltzmann equation at a constant relaxation time, on r²SCAN's bands with spin–orbit coupling and without rVV10", "program": "The DFT code and BoltzTraP2 26.3.1", "known_error": "In our only tests with gaps over 1 eV in r²SCAN, on three oxides and TiCoSb, whose gaps reach 2.2 eV, it fell short of all 14 measured coefficients, typically by a third. Our checks add no k-points between the lines that a note describes, so a value can occasionally be off by several times what they show, above all where many bands cross near an edge, as in a supercell."}, "notes": ["Each mass is that of one parabolic band with as many holes and the same conductivity or Seebeck coefficient.", "The values without an axis are for grains of all orientations side by side. In so low a symmetry the axes are the conductivity's principal ones, which are found anew at each doping and temperature.", "While one sign of carrier conducts, the coefficient depends on how the relaxation time changes with energy, and not on its length. The second set of values has scattering in proportion to the density of states, which in doped crystals missed measurements by more, nearly always falling short, and sometimes had the wrong sign.", "The highest power factor is sought among the dopings of 10¹⁷ to 10²¹ per cm³ that give the coefficient the carriers' own sign, and leave the Fermi level within 0.5 eV of the gap.", "Doping only moves the Fermi level in the static crystal's bands, which is crude at 10²¹ per cm³. Phonon drag and polarons are left out, and whether the crystal can be so doped or so heated isn't calculated.", "The remaining notes are on the crystal's structure and ground state.", "The gap in r²SCAN+rVV10 is typically 20 to 30% too narrow, by our tests."], "structure": {"cell": {"a": 9.315, "b": 7.538, "c": 7.639, "beta": 102.44}, "sites": [["N", "4e", 0.2275, 0.0337, 0.567], ["H", "4e", 0.1587, 0.4626, 0.1552], ["H", "4e", 0.1696, -0.0228, 0.4502], ["H", "4e", 0.2512, 0.165, 0.5439], ["H", "4e", 0.3197, 0.7051, 0.168], ["H", "4e", 0.4135, 0.5145, 0.2701], ["H", "4e", 0.4041, 0.6405, 0.8864], ["H", "4e", 0.4532, 0.1864, 0.4281], ["Cd", "2a", 0, 0, 0], ["C", "4e", 0.3608, 0.5746, 0.1426], ["C", "4e", 0.4637, 0.5877, 0.0149], ["Cl", "4e", 0.0361, 0.7384, 0.7678], ["Cl", "4e", 0.2735, 0.0519, 0.0604]], "relaxed_in": "r²SCAN+rVV10", "starting_structure": "a measured one from the Crystallography Open Database"}, "values": {"net_doping_per_cm3": [1e+18, 1e+19, 1e+20, 1e+21], "seebeck_coefficient_microvolt_per_K": {"300 K": [718, 520, 323, 131], "600 K": [762, 563, 364, 161], "900 K": [783, 584, 386, 183]}, "seebeck_coefficient_with_scattering_by_density_of_states_microvolt_per_K": {"300 K": [654, 457, 269, 133], "600 K": [755, 557, 360, 168], "900 K": [780, 582, 383, 182]}, "seebeck_coefficient_by_axis_microvolt_per_K": {"best conducting": {"300 K": [732, 534, 337, 142], "600 K": [770, 572, 373, 168], "900 K": [789, 590, 391, 188]}, "second": {"300 K": [718, 519, 323, 131], "600 K": [761, 563, 364, 160], "900 K": [782, 583, 384, 182]}, "third": {"300 K": [669, 471, 274, 73], "600 K": [715, 517, 318, 114], "900 K": [749, 551, 352, 152]}}, "conductivity_over_relaxation_time_1e18_per_ohm_m_s": {"300 K": [0.0072, 0.072, 0.72, 6.6], "600 K": [0.0057, 0.057, 0.57, 5.2], "900 K": [0.0044, 0.044, 0.44, 4.0]}, "conductivity_over_relaxation_time_by_axis_1e18_per_ohm_m_s": {"best conducting": {"300 K": [0.0095, 0.095, 0.95, 9.4], "600 K": [0.0083, 0.083, 0.83, 7.8], "900 K": [0.0066, 0.066, 0.66, 6.1]}, "second": {"300 K": [0.0095, 0.095, 0.94, 8.7], "600 K": [0.0075, 0.075, 0.75, 6.8], "900 K": [0.0058, 0.058, 0.57, 5.2]}, "third": {"300 K": [0.0027, 0.027, 0.25, 1.8], "600 K": [0.0014, 0.014, 0.14, 1.0], "900 K": [0.00091, 0.009, 0.089, 0.72]}}, "fermi_level_below_the_valence_band_top_eV": {"300 K": [-0.15, -0.09, -0.02, 0.05], "600 K": [-0.35, -0.23, -0.11, 0.02], "900 K": [-0.57, -0.4, -0.22, -0.02]}, "conductivity_mass_in_electron_masses": {"300 K": [3.9, 3.9, 3.9, 4.3], "600 K": [4.9, 4.9, 4.9, 5.4], "900 K": [6.3, 6.4, 6.4, 7.0]}, "seebeck_mass_in_electron_masses": {"300 K": [5.7, 5.7, 5.7, 5.1], "600 K": [4.0, 4.0, 3.9, 3.4], "900 K": [3.1, 3.1, 3.1, 2.8]}, "highest_power_factor_over_relaxation_time_1e10_W_per_m_K2_s": {"300 K": 13, "600 K": 14, "900 K": 14}, "doping_at_that_power_factor_per_cm3": {"300 K": 6e+20, "600 K": 7e+20, "900 K": 9e+20}, "seebeck_coefficient_at_that_power_factor_microvolt_per_K": {"300 K": 177, "600 K": 193, "900 K": 197}, "gap_of_these_bands_eV": 4.14}, "ground_state": {"method": "r²SCAN+rVV10", "program": "dft", "energy_above_hull_meV_per_atom": 48, "magnetic_order": "none"}, "notes_on_the_results": {"notes": ["The bands have a gap of 4.14 eV, against a gap of 4.15 eV without spin–orbit coupling.", "Within 0.3 eV of their top, the valence bands have maxima at the zone-boundary point k = (0.5, 0, 0) (one valley), at the zone-boundary point k = (0.5, 0.5, −0.5) (one valley, 0.05 eV lower), at the zone-boundary point k = (0.5, 0, 0) (one valley, 0.23 eV lower), at the zone-boundary point k = (0.5, 0.5, −0.5) (one valley, shared by 2 bands, 0.24 eV lower) and further off at other points. Here k is in the reciprocal axes of the conventional cell. Valleys with a barrier of under 15 meV between them count as one. Where two bands cross, the interpolation can make the crossing look like a valley.", "The sums count the calculated bands' states within 1.2 eV of the band edges, with BoltzTraP2's limit on the Fermi function's argument (fd._FD_XMAX) set to 60. For the second set, our script finds the mean squared velocity at each energy in bins of 0.005 meV, on up to eight randomly shifted k-meshes.", "BoltzTraP2 interpolated the bands from 734 k-points that symmetry leaves distinct, and misses further points near the edges by about 1 meV. The crystal's lattice planes lie up to 9.1 Å apart, so each k-point near a band edge was put on a line of 16 across the zone, at right angles to those planes. As a check, the sums were repeated with lines of half as many, and with a Fourier series that is smoother from one line to the next, each time with other random shifts. That changes the given tables of Seebeck coefficients and conductivities by 3% or less, with a coefficient's size taken as at least 86 μV/K and at most 500."]}, "run_times": {"this_property": ["r²SCAN single point, 2 runs (50 atoms): 8 s (3×3×3 k-mesh) and 12 s (80 k-points) on 16 vCPUs (AMD EPYC).", "r²SCAN single point with band energies, 2 runs (50 atoms, 3×3×3 k-mesh): 14 s (bands at 35 k-points) and 20 s (bands at 73 k-points) on 16 vCPUs (AMD EPYC).", "r²SCAN+SOC single point with band energies, 3 runs (50 atoms, 3×3×3 k-mesh): from 19 s (bands at 20 k-points) to 4.3 min (bands at 136 k-points) on 16 vCPUs, summing to 5.5 min.", "r²SCAN+SOC single point with band energies, 3 runs (50 atoms, 3×3×3 k-mesh): from 4.5 min to 5.7 min (both of those: bands at 195 k-points) on 16 vCPUs (Intel Xeon), summing to 15 min.", "BoltzTraP2, band interpolation and Boltzmann transport, 3 runs (50 atoms, 19 bands): from 19 s (372 irreducible k-points) to 31 s (734 irreducible k-points) on 4 vCPUs, summing to 71 s.", "BoltzTraP2, band interpolation and search for valleys (50 atoms, 19 bands, 156 irreducible k-points): 3 s on 4 vCPUs (AMD EPYC).", "Together these used 5.8 vCPU-hours."]}}